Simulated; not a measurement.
{"formula": "BaCa14Mg", "space_group": "Amm2", "property": "surface energy and work function", "of": {"face": "(0 0 1)", "terminations": ["BaCa2Mg, with 4 Ca at 1.15 Å beneath it as cut", "4 Ca, with 4 Ca at 1.18 Å and 4 Ca at 3.42 Å beneath it as cut"]}, "method": {"name": "r²SCAN on a slab", "program": "dft", "known_error": "In our r²SCAN tests on four faces of Fe and Ni, work functions were 0.25 to 1.0 eV too low, and Fe's mean surface energy matched measurement; other magnets' are untested."}, "notes": ["The slab was started in the crystal's magnetic order, and no other was tried at the face.", "The surface stress is rough: in our test on one face of a metal, it went from 0.8 to 1.9 N/m with the mesh and the thickness.", "The slab's two sides differ, so its energy and stress are their means, and any pair of numbers is in the order of the terminations.", "The slab is bare and stoichiometric. A learned potential (PET-OMat) chose its cut and starting positions, from which r²SCAN relaxed it, with its middle held. A reconstruction may have been missed, and no other thickness was tried."], "caution": "The crystal's structure or ground state is in some doubt; see the notes after the results.", "structure": {"cell": {"a": 12.859, "b": 7.838, "c": 13.645}, "sites": [["Ba", "2a", 0, 0, 0], ["Ca", "2b", 0.5, 0, 0.0047], ["Ca", "2b", 0.5, 0, 0.5032], ["Ca", "4c", 0.2393, 0, 0.3407], ["Ca", "4c", 0.2576, 0, 0.8363], ["Ca", "4d", 0, 0.2447, 0.7515], ["Ca", "4e", 0.5, 0.2471, 0.2532], ["Ca", "8f", 0.2484, 0.2458, 0.5879], ["Mg", "2a", 0, 0, 0.5064]], "relaxed_in": "r²SCAN", "starting_structure": "a calculated one from the Alexandria database", "slab": {"atoms": 32, "thickness_A": 13.6, "surface_cell": {"a": 7.84, "b": 12.86, "gamma": 90.0}}}, "values": {"mean_surface_energy_J_per_m2": 0.45, "work_function_eV": [2.59, 2.87], "mean_tensile_surface_stress_averaged_over_directions_N_per_m": 0.1, "outer_atoms_move_out_from_slab_middle_A": [{"Ba": 0.33, "Mg": -0.54, "Ca": -0.12}, {"Ca": {"least": -0.21, "greatest": -0.05}}]}, "ground_state": {"method": "r²SCAN", "program": "dft", "energy_above_hull_meV_per_atom": 26, "magnetic_order": "ferromagnetic"}, "notes_on_the_results": {"notes": ["The cut breaks 15.9 Ca–Ca (3.87 to 4.02 Å), 4.0 Ba–Ca (3.90 to 4.00 Å) and 4.0 Ca–Mg (3.82 to 4.01 Å) bonds per nm², for the two new faces together.", "Another cut of this face gives 0.49 J/m², as the mean of its two sides.", "The remaining notes are on the crystal's structure and ground state.", "DFT often gives a metal weak moments that the real one lacks, so this one's may not be real."]}, "run_times": {"this_property": ["The learned potential PET-OMat, first guess at the structure, which DFT may not use (16 atoms): 9 s on 4 vCPUs (Intel Xeon).", "The learned potential PET-OMat, screening and relaxations of candidate slabs, 3 runs (at most 96 atoms): from 33 s (1 face) to 4.3 min (12 faces) on 16 vCPUs, summing to 5.7 min.", "r²SCAN relaxation in a fixed cell, 7 runs (spin-polarised, cell with vacuum): from 1.8 min (16 atoms, 25 k-points, 4 steps) to 16 min (32 atoms, 15 k-points, 5 steps) on 16 vCPUs, summing to 46 min.", "r²SCAN single point, 9 runs (spin-polarised): from 1.8 min (16 atoms, 49 k-points, cell with vacuum) to 21 min (32 atoms, 35 k-points, cell with vacuum) on 16 vCPUs, summing to 56 min.", "Together these used 29 vCPU-hours.", "These runs were for 6 cuts of its faces together."]}}